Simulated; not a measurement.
{"formula": "Mn2BrF3", "space_group": "P-3m1", "property": "magnetic ground state among collinear orders", "method": {"name": "r²SCAN+U+rVV10 (U = 1.7 eV on Mn)", "program": "dft", "known_error": "On oxides and halides with a U in our tests, it told rightly whether a magnet has a net moment or is an antiferromagnet in 158 of 184, missed measured ordered moments by 0.3 μB on average, and gave an order to 10 of 11 that really have none. Its competing phases and elements may have used any of our builds. Put on one zero, their energies agreed within 0.13 meV per atom in nine of ten, but about one magnetic run in fifty ended in another state."}, "notes": ["The moments are spins alone, and a site's is that within a sphere whose radius is about 0.4 of its atom's shortest bond.", "A label such as Mn1 counts that element's sites, in the structure's order.", "In our tests on five chlorides and bromides, the gap in r²SCAN with a U was up to 1.5 eV too narrow. We have tested no fluoride, whose gap may be several eV too narrow."], "caution": "Some of these results are doubtful; see the notes after them.", "values": {"magnetic_order": "ferromagnetic", "kind_of_order_is_decided_in_this_method": false, "net_moment_μB_per_formula_unit": 10.0, "magnetisation_T": 1.09, "site_moments_μB": {"Mn1": 4.32, "Mn2": 4.24, "Br": 0.07, "F": 0.08}, "list_of_orders": [{"order": "spins opposed in none of the Mn1–Mn2 pairs at 3.39 Å, none of the Mn2–Mn2 pairs at 3.39 Å and all of the Mn1–Mn1 pairs at 5.40 Å", "energy_meV_per_magnetic_atom": -0.2}, {"order": "parallel spins", "energy_meV_per_magnetic_atom": 0}, {"order": "spins opposed in 1/3 of the Mn1–Mn2 pairs at 3.39 Å, 1/3 of the Mn2–Mn2 pairs at 3.39 Å and all of the Mn1–Mn1 pairs at 5.40 Å", "energy_meV_per_magnetic_atom": 1.4}, {"order": "spins opposed in all of the Mn1–Mn2 pairs at 3.39 Å, none of the Mn2–Mn2 pairs at 3.39 Å and none of the Mn1–Mn1 pairs at 5.40 Å", "energy_meV_per_magnetic_atom": 2.9}]}, "structure": {"cell": {"a": 6.771, "c": 5.404}, "sites": [["Mn", "1a", 0, 0, 0], ["Mn", "3e", 0.5, 0, 0], ["Br", "2d", "1/3", "2/3", 0.3348], ["F", "6i", 0.169, 0.831, 0.8392]], "relaxed_in": "r²SCAN+U+rVV10 (U = 1.7 eV on Mn)", "starting_structure": "a calculated one from the Alexandria database"}, "ground_state": {"method": "r²SCAN+U+rVV10", "program": "dft", "energy_above_hull_meV_per_atom": 92}, "notes_on_the_results": {"notes": ["By their coarse meshes of k-points, the list's energies can be several meV off.", "The magnetic order is undecided, since the lowest states are too close to rank with confidence. One of them has opposed spins and no net moment, and the values are for another.", "No state is clearly lower than this one, of those found from 15 collinear starts. The list's distances and energies, per Mn, are from rougher runs with fewer k-points, on the structure relaxed from parallel spins. With the full k-points, and relaxed only where that promised a gain, the best other state lies 0.2 meV per Mn lower. That is so slight that parallel spins are shown by convention. The gap depends on the order: in r²SCAN+U+rVV10 and on the same k-points, another state, with opposed spins and no net moment, has a gap that is 0.35 eV wider. In the rougher runs, an opposed order at +1.9 meV per Mn has a gap in r²SCAN+U+rVV10 that is 0.47 eV wider than parallel spins'. The list leaves out further states, from +1.9 up."]}}